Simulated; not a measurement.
{"series": "A free film of a compound in the phase polar orthorhombic (Pca2₁) with (111) faces, 5 layers of cations thick, at its crystal's own lattice, with 4 × (O replaced by 2 F) on each face of the cell", "what_changes": "the compound", "about": "These values are gathered from the members' own records, and the series may have further members that aren't given here. A pair of members is compared in the methods that have both. The methods disagree on it if two put it in opposite orders, each by more than any stated margin, and it's otherwise too close to tell if one is within that margin. Signs are counted likewise. A percentage is null where the mean size is within the margin. Agreement between methods doesn't show that they're right.", "quantities": [{"quantity": "the film's energy over the compound's usual crystal, against free HF and H2O at 0 K, in meV per cation", "methods_and_checks": ["Single points, in VASP unless another code is named, on r²SCAN+rVV10 structures that the learned potential PET-MAD searched, at 0 K with static nuclei. One-shot HSE06 is HSE06's energy and levels on r²SCAN+rVV10's orbitals, without self-consistency. It hasn't been checked against measurements. A search with twice the effort, from another seed, found a lower form, by over 0.02 J/m², in 3 of 34 films with an ending or moved ions that keep their phase. The largest gain was 0.09 J/m², or 8% of their mean surface energy. The records give the forms so found, but a film with no such start may have missed as much."], "members": [{"member": "HfO2", "note": "Its faces have over 11 μC/cm² of uncancelled charge.", "r²SCAN+rVV10": -218.1, "r²SCAN": -253.9, "PBEsol": -184.4, "LDA": -231.5, "one-shot HSE06": -200.5}, {"member": "ZrO2", "note": "Its faces have over 11 μC/cm² of uncancelled charge.", "r²SCAN+rVV10": -263.7, "r²SCAN": -297.2, "PBEsol": -224.3, "LDA": -268.9, "one-shot HSE06": -242.5}, {"member": "Hf0.5Zr0.5O2", "note": "Its faces have over 11 μC/cm² of uncancelled charge.", "r²SCAN+rVV10": -247.2, "r²SCAN": -282.2, "PBEsol": -208.9, "LDA": -254.3, "one-shot HSE06": -226.2}], "agreement": {"margin": 3.0, "all methods": {"on_each_member's_sign": {"agree": 3, "disagree": 0}, "on_each_pair's_order": {"agree": 3, "disagree": 0}}, "r²SCAN against r²SCAN+rVV10": {"on_each_member's_sign": {"agree": 3, "disagree": 0}, "on_each_pair's_order": {"agree": 3, "disagree": 0}, "mean_difference": -34.8, "mean_absolute_difference_as_percent_of_the_mean_size": 14.3, "mean_absolute_difference_in_changes_between_members_as_percent_of_their_mean_size": 5.0}, "PBEsol against r²SCAN+rVV10": {"on_each_member's_sign": {"agree": 3, "disagree": 0}, "on_each_pair's_order": {"agree": 3, "disagree": 0}, "mean_difference": 37.1, "mean_absolute_difference_as_percent_of_the_mean_size": 15.3, "mean_absolute_difference_in_changes_between_members_as_percent_of_their_mean_size": 12.5}, "LDA against r²SCAN+rVV10": {"on_each_member's_sign": {"agree": 3, "disagree": 0}, "on_each_pair's_order": {"agree": 3, "disagree": 0}, "mean_difference": -8.57, "mean_absolute_difference_as_percent_of_the_mean_size": 3.5, "mean_absolute_difference_in_changes_between_members_as_percent_of_their_mean_size": 18.0}, "one-shot HSE06 against r²SCAN+rVV10": {"on_each_member's_sign": {"agree": 3, "disagree": 0}, "on_each_pair's_order": {"agree": 3, "disagree": 0}, "mean_difference": 19.9, "mean_absolute_difference_as_percent_of_the_mean_size": 8.2, "mean_absolute_difference_in_changes_between_members_as_percent_of_their_mean_size": 7.9}}}, {"quantity": "the film's gap, in eV", "methods_and_checks": ["Single points, in VASP unless another code is named, on r²SCAN+rVV10 structures that the learned potential PET-MAD searched, at 0 K with static nuclei. One-shot HSE06 is HSE06's energy and levels on r²SCAN+rVV10's orbitals, without self-consistency. The crystals' ionisation energies in HSE06, one-shot or self-consistent, against 9 from photoemission on oxides and GaN: 7% off on average (our mark is 10%), and 3 are too large in size; the changes between them are 71% off (mark 50%), and 24 of 27 go the right way. This missed our marks. A search with twice the effort, from another seed, found a lower form, by over 0.02 J/m², in 3 of 34 films with an ending or moved ions that keep their phase. The largest gain was 0.09 J/m², or 8% of their mean surface energy. The records give the forms so found, but a film with no such start may have missed as much. One-shot gaps are wider than self-consistent ones by 10% in TiO2, 32% in CeO2, and within 5% of them in our other compounds that had both."], "members": [{"member": "HfO2", "note": "Its faces have over 11 μC/cm² of uncancelled charge.", "r²SCAN+rVV10": 4.18, "one-shot HSE06": 5.47}, {"member": "ZrO2", "note": "Its faces have over 11 μC/cm² of uncancelled charge.", "r²SCAN+rVV10": 3.81, "one-shot HSE06": 5.05}, {"member": "Hf0.5Zr0.5O2", "note": "Its faces have over 11 μC/cm² of uncancelled charge.", "r²SCAN+rVV10": 3.89, "one-shot HSE06": 5.18}], "agreement": {"margin": 0.05, "one-shot HSE06 against r²SCAN+rVV10": {"on_each_member's_sign": {"agree": 3, "disagree": 0}, "on_each_pair's_order": {"agree": 3, "disagree": 0}, "mean_difference": 1.27, "mean_absolute_difference_as_percent_of_the_mean_size": 32.2, "mean_absolute_difference_in_changes_between_members_as_percent_of_their_mean_size": 13.5}}}, {"quantity": "the energy of the change from the bare film, against free HF and H2O at 0 K, in eV for each (O replaced by 2 F)", "methods_and_checks": ["Single points, in VASP unless another code is named, on r²SCAN+rVV10 structures that the learned potential PET-MAD searched, at 0 K with static nuclei. One-shot HSE06 is HSE06's energy and levels on r²SCAN+rVV10's orbitals, without self-consistency. It hasn't been checked against measurements. A search with twice the effort, from another seed, found a lower form, by over 0.02 J/m², in 3 of 34 films with an ending or moved ions that keep their phase. The largest gain was 0.09 J/m², or 8% of their mean surface energy. The records give the forms so found, but a film with no such start may have missed as much."], "members": [{"member": "HfO2", "note": "Its faces have over 11 μC/cm² of uncancelled charge.", "r²SCAN+rVV10": -1.893, "r²SCAN": -1.841, "PBEsol": -1.608, "LDA": -1.87, "one-shot HSE06": -1.632}, {"member": "ZrO2", "note": "Its faces have over 11 μC/cm² of uncancelled charge.", "r²SCAN+rVV10": -1.881, "r²SCAN": -1.831, "PBEsol": -1.613, "LDA": -1.868, "one-shot HSE06": -1.652}, {"member": "Hf0.5Zr0.5O2", "note": "Its faces have over 11 μC/cm² of uncancelled charge.", "r²SCAN+rVV10": -1.892, "r²SCAN": -1.843, "PBEsol": -1.617, "LDA": -1.87, "one-shot HSE06": -1.648}], "agreement": {"margin": 0.03, "all methods": {"on_each_member's_sign": {"agree": 3, "disagree": 0}, "on_each_pair's_order": {"agree": 0, "disagree": 0, "too_close_to_tell": 3}}, "r²SCAN against r²SCAN+rVV10": {"on_each_member's_sign": {"agree": 3, "disagree": 0}, "on_each_pair's_order": {"agree": 0, "disagree": 0, "too_close_to_tell": 3}, "mean_difference": 0.0503, "mean_absolute_difference_as_percent_of_the_mean_size": 2.7, "mean_absolute_difference_in_changes_between_members_as_percent_of_their_mean_size": null}, "PBEsol against r²SCAN+rVV10": {"on_each_member's_sign": {"agree": 3, "disagree": 0}, "on_each_pair's_order": {"agree": 0, "disagree": 0, "too_close_to_tell": 3}, "mean_difference": 0.276, "mean_absolute_difference_as_percent_of_the_mean_size": 14.6, "mean_absolute_difference_in_changes_between_members_as_percent_of_their_mean_size": null}, "LDA against r²SCAN+rVV10": {"on_each_member's_sign": {"agree": 3, "disagree": 0}, "on_each_pair's_order": {"agree": 0, "disagree": 0, "too_close_to_tell": 3}, "mean_difference": 0.0193, "mean_absolute_difference_as_percent_of_the_mean_size": 1.0, "mean_absolute_difference_in_changes_between_members_as_percent_of_their_mean_size": null}, "one-shot HSE06 against r²SCAN+rVV10": {"on_each_member's_sign": {"agree": 3, "disagree": 0}, "on_each_pair's_order": {"agree": 0, "disagree": 0, "too_close_to_tell": 3}, "mean_difference": 0.245, "mean_absolute_difference_as_percent_of_the_mean_size": 13.0, "mean_absolute_difference_in_changes_between_members_as_percent_of_their_mean_size": null}}}, {"quantity": "the vacuum's level beside the polarisation's negative face, over that beside its positive one, in eV", "methods_and_checks": ["Single points, in VASP unless another code is named, on r²SCAN+rVV10 structures that the learned potential PET-MAD searched, at 0 K with static nuclei. One-shot HSE06 is HSE06's energy and levels on r²SCAN+rVV10's orbitals, without self-consistency. It hasn't been checked against measurements. A search with twice the effort, from another seed, found a lower form, by over 0.02 J/m², in 3 of 34 films with an ending or moved ions that keep their phase. The largest gain was 0.09 J/m², or 8% of their mean surface energy. The records give the forms so found, but a film with no such start may have missed as much."], "members": [{"member": "HfO2", "note": "Its faces have over 11 μC/cm² of uncancelled charge.", "r²SCAN+rVV10": 0.51, "r²SCAN": 0.51, "PBEsol": 0.46, "LDA": 0.45}, {"member": "ZrO2", "note": "Its faces have over 11 μC/cm² of uncancelled charge.", "r²SCAN+rVV10": 0.38, "r²SCAN": 0.38, "PBEsol": 0.34, "LDA": 0.35}, {"member": "Hf0.5Zr0.5O2", "note": "Its faces have over 11 μC/cm² of uncancelled charge.", "r²SCAN+rVV10": 0.5, "r²SCAN": 0.5, "PBEsol": 0.46, "LDA": 0.45}], "agreement": {"margin": 0.05, "all methods": {"on_each_member's_sign": {"agree": 3, "disagree": 0}, "on_each_pair's_order": {"agree": 2, "disagree": 0, "too_close_to_tell": 1}}, "r²SCAN against r²SCAN+rVV10": {"on_each_member's_sign": {"agree": 3, "disagree": 0}, "on_each_pair's_order": {"agree": 2, "disagree": 0, "too_close_to_tell": 1}, "mean_difference": 0.0, "mean_absolute_difference_as_percent_of_the_mean_size": 0.0, "mean_absolute_difference_in_changes_between_members_as_percent_of_their_mean_size": 0.0}, "PBEsol against r²SCAN+rVV10": {"on_each_member's_sign": {"agree": 3, "disagree": 0}, "on_each_pair's_order": {"agree": 2, "disagree": 0, "too_close_to_tell": 1}, "mean_difference": -0.0433, "mean_absolute_difference_as_percent_of_the_mean_size": 9.4, "mean_absolute_difference_in_changes_between_members_as_percent_of_their_mean_size": 7.7}, "LDA against r²SCAN+rVV10": {"on_each_member's_sign": {"agree": 3, "disagree": 0}, "on_each_pair's_order": {"agree": 2, "disagree": 0, "too_close_to_tell": 1}, "mean_difference": -0.0467, "mean_absolute_difference_as_percent_of_the_mean_size": 10.1, "mean_absolute_difference_in_changes_between_members_as_percent_of_their_mean_size": 23.1}}}, {"quantity": "the polar shift in the film's middle, as a percentage of the crystal's", "methods_and_checks": ["Single points, in VASP unless another code is named, on r²SCAN+rVV10 structures that the learned potential PET-MAD searched, at 0 K with static nuclei. One-shot HSE06 is HSE06's energy and levels on r²SCAN+rVV10's orbitals, without self-consistency. It hasn't been checked against measurements. A search with twice the effort, from another seed, found a lower form, by over 0.02 J/m², in 3 of 34 films with an ending or moved ions that keep their phase. The largest gain was 0.09 J/m², or 8% of their mean surface energy. The records give the forms so found, but a film with no such start may have missed as much."], "members": [{"member": "HfO2", "note": "Its faces have over 11 μC/cm² of uncancelled charge.", "r²SCAN+rVV10": 79.0}, {"member": "ZrO2", "note": "Its faces have over 11 μC/cm² of uncancelled charge.", "r²SCAN+rVV10": 79.0}, {"member": "Hf0.5Zr0.5O2", "note": "Its faces have over 11 μC/cm² of uncancelled charge.", "r²SCAN+rVV10": 81.0}]}]}